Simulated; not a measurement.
{"material": "amorphous C₅₂H₃₇Si₁₁ at 1.723 g/cm³", "nominal_atomic_percent": {"C": 52.0, "H": 37.0, "Si": 11.0}, "how_its_cells_were_made": "Learned potentials (NEPs) cooled 6 melts of about 135 atoms (starting temperature 3600 to 3900 K) at 7.8 to 34 K/ps, at the stated density. Of several coolings of each, the amorphous one of lowest energy was annealed by the learned potential PET-MAD. The amorphous ones were 5 from NEP89. VASP, in r²SCAN+rVV10 without spin, then relaxed each glass's atoms at 0 K. Springs hindered gas molecules from forming while it was hot. The density is an input. So fast a quench leaves far more dangling bonds than a real film has, and the composition may really crystallise or unmix.", "remarks": ["Some of these results are doubtful; see the notes after them."], "cells": 5, "density": {"method": "It's an input.", "g_per_cm3": 1.72}, "pressure": {"method": "The static pressure at that density, in r²SCAN+rVV10 by our DFT code.", "known_error": "It was within 1.5 GPa of VASP's in 19 films. It depends on the quench, and isn't a prediction of a deposited film's stress.", "gpa": 1.6}, "thermal_conductivity": {"method": "Calculated by the harmonic theory of Allen and Feldman, in r²SCAN+rVV10 without spin, by our plane-wave PAW DFT code. That relaxed each cell's atoms again at its volume, to 0.003 eV/Å, and found its force constants by perturbation theory, at 500 eV and the k-point (¼, ¼, ¼). They were interpolated to 4×4×4 wavevectors, with the long-ranged forces of the Born charges. Those forces are left out in cells 1, 2, 3 and 4, where the filled and empty levels at that k-point, which may be a defect's, lie within 0.5 eV, and the levels there are smeared by 0.05 eV. A mode's diffusivity sums its couplings to the others by the heat flux, and we gave that sum's delta function a Gaussian's standard deviation of 2.1 to 2.2 meV, which is four spacings of the lower half of the modes. The modes have Bose–Einstein statistics, and the structure is frozen at every temperature. Anharmonicity, the long free paths of sound waves, any electrons' heat and a film's interfaces are left out.", "known_error": "It failed its check, and can read far too low. For 17 films of silicon nitride, silicon and carbon at room temperature, it gave a median 0.7 of the measured value, and 0.4 to 1.0 for eight in ten. It told them apart no better than one constant does. Hydrogenated silicon came out at a third of the measured value, and a bulk diamond-like carbon at under a tenth. Three carbon films read 0.8 to 1.5 at room temperature, and 0.4 to 0.9 at 100 K.", "numerical_tests": "In tests on ten networks' cells, more k-points moved the value at 300 K by 1% or less, and the Born charges' forces by up to 3%. Twice the atoms raised silicon's by 11%. VASP's force constants, with our own sum, agreed within about 1% in one cell.", "at_300_k_w_per_m_k": 0.697, "its_standard_error_over_the_cells": 0.01, "by_cell_at_300_k_w_per_m_k": {"1": 0.668, "2": 0.736, "3": 0.66, "4": 0.708, "5": 0.711}, "thermal_diffusivity_at_300_k_mm2_per_s": 0.418, "by_temperature_w_per_m_k": {"100 K": 0.313, "150 K": 0.452, "200 K": 0.556, "250 K": 0.636, "300 K": 0.697, "400 K": 0.782, "500 K": 0.836, "600 K": 0.872}}, "minimum_thermal_conductivity": {"method": "Cahill and Pohl's formula, for comparison, with the speeds of sound from Voigt's averages of VASP's r²SCAN+rVV10 elastic constants. For those a learned potential proposed how the ions follow a strain.", "known_error": "For 17 films, the value at 300 K was a median 0.75 of the measured one, and 0.55 to 1.5 for eight in ten. It told them apart no better than one constant does.", "longitudinal_and_transverse_speeds_km_per_s": [7.47, 4.32], "at_300_k_w_per_m_k": 1.5, "at_high_temperature_w_per_m_k": 2.0}, "thermodynamics": {"method": "Our harmonic sums over the same r²SCAN+rVV10 modes of our DFT code, at constant volume.", "known_error": "They weren't checked against measurements. They leave out anharmonicity, expansion, the glass transition and the configurational entropy.", "heat_capacity_j_per_g_k": {"100 K": 0.283, "150 K": 0.465, "200 K": 0.64, "250 K": 0.808, "300 K": 0.966, "400 K": 1.25, "500 K": 1.47, "600 K": 1.64}, "vibrational_entropy_at_300_k_j_per_k_and_mole_of_atoms": 7.78, "zero_point_energy_mev_per_atom": 199.0}, "vibrations": {"method": "Our sums over the same harmonic r²SCAN+rVV10 modes and Allen–Feldman diffusivities of our DFT code, with the cells pooled. A participation ratio is 1 where all atoms share a mode's energy equally.", "known_error": "They weren't checked against measurements. In four cells of various glasses, VASP's wavenumbers agreed within about 5 cm⁻¹ (root mean square). So small a cell describes the lowest band poorly, and overstates a localised mode's participation ratio.", "columns": ["per cent of the modes", "their mean diffusivity in mm²/s", "per cent of the conductivity at 300 K", "their mean participation ratio at Γ", "per cent of the infrared intensity at Γ, by the Born charges of cell 5"], "by_wavenumber_per_cm": {"0 to 200": [9.0, 0.717, 40.0, 0.26, 0.5], "200 to 400": [13.1, 0.487, 34.3, 0.3, 3.1], "400 to 600": [11.6, 0.337, 16.0, 0.29, 9.4], "600 to 800": [11.8, 0.205, 6.6, 0.24, 13.2], "800 to 1000": [10.6, 0.113, 2.0, 0.14, 15.9], "1000 to 1200": [10.1, 0.073, 0.7, 0.12, 9.9], "1200 to 1400": [11.7, 0.061, 0.4, 0.11, 18.1], "1400 to 1600": [8.6, 0.04, 0.1, 0.08, 15.1], "1600 to 1800": [1.1, 0.013, 0.0, 0.04, 4.3], "2000 to 2200": [0.5, 0.0, 0.0, 0.01, 2.6], "2800 to 3000": [2.8, 0.001, 0.0, 0.01, 1.9], "3000 to 3200": [8.2, 0.002, 0.0, 0.02, 5.6], "3200 to 3400": [0.8, 0.001, 0.0, 0.01, 0.3]}}, "notes_on_the_results": {"remarks": ["1 of the 6 melts ended with crystallites or stacked layers, and is left out.", "The cells together hold free molecules, which a real film might lose: 2 CH4."]}, "run_times": ["r²SCAN+rVV10 relaxation, perturbation theory and Allen–Feldman sums in our DFT code, 4 runs (134 to 136 atoms): 667 to 723 s each on 16 vCPUs (AMD EPYC).", "r²SCAN+rVV10 relaxation, perturbation theory with a field and Allen–Feldman sums in our DFT code (135 atoms): 818 s on 16 vCPUs (AMD EPYC)."]}